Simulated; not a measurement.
{"formula": "CaMg6Ga2", "space_group": "P4/mmm", "property": "orbital make-up of the electronic states", "method": {"name": "r²SCAN, with Löwdin's projections of the states", "program": "our DFT code", "known_error": "In our tests on 61 crystals, our DFT code and VASP agreed within 0.05 eV on a centre and 1 point on a share nine times in ten, but another choice of orbitals often changes a share by 10 to 60% of itself, and typically moves a centre by 0.1 eV, or by 0.3 for an early metal's d and 0.7 for a metal's p."}, "notes": ["Our DFT code projects the states on free atoms' orbitals, made orthogonal by Löwdin's method, and our own script averages over energy, so counts and shares are approximate.", "A shell's centre is the mean energy of the middle 80% of its filled states, over all its element's atoms, and its marks are the means around their 10% and 90% points. Its count includes its share of the bonds, so a formally empty shell has one too.", "Energies are from the Fermi level, and states are counted down to −17 eV. A shell may have gaps between its marks, so its centre is a mean and needn't be a level. Weight in a distant band can pull a mark far out, and the centre too.", "Densities of states are of both spins, and are converged to about 5%, except beside narrow peaks and in dips. Those at the Fermi level are averaged over about 0.1 eV, so beside a steep edge they take in its tail.", "The empty d shell of Ca is projected on for the shares, and not for the counts.", "The d shell of Ca is wide enough to take in part of the neighbours' states, so its weight at the Fermi level can be too high."], "caution": "Some of these results are doubtful; see the notes after them.", "structure": {"cell": {"a": 4.454, "c": 10.294}, "sites": [["Ca", "1a", 0, 0, 0], ["Mg", "1b", 0, 0, 0.5], ["Mg", "1d", 0.5, 0.5, 0.5], ["Mg", "4i", 0, 0.5, 0.2772], ["Ga", "2h", 0.5, 0.5, 0.1189]], "relaxed_in": "r²SCAN", "starting_structure": "a calculated one from the Alexandria database"}, "values": {"filled_shells": {"Ga 4s": {"electrons_per_atom": 1.5, "centre_eV": -6.25, "lower_mark_eV": -8.1, "upper_mark_eV": -2.1}, "Ga 4p": {"electrons_per_atom": 3.4, "centre_eV": -2.04, "lower_mark_eV": -5.1, "upper_mark_eV": -0.4}}, "states_at_the_fermi_level_per_eV_per_atom": 0.33, "mean_states_per_eV_per_atom_in_ranges_from_the_fermi_level": {"−1.5 to 0 eV": 0.45, "−0.3 to 0 eV": 0.37, "0 to 0.3 eV": 0.3, "0 to 1.5 eV": 0.38}, "shares_at_the_fermi_level_percent": {"Ga 4p": 33, "Ca 3d": 10, "Ga 4s": 3, "the rest": 54}, "states_at_the_fermi_level_per_eV_per_atom_of_its_element": {"Ca 3d": 0.31, "Ga 4s": 0.045, "Ga 4p": 0.48}}, "ground_state": {"method": "r²SCAN", "program": "our DFT code", "energy_above_hull_meV_per_atom": 8, "magnetic_order": "none"}, "notes_on_the_results": {"notes": ["Within 1.5 eV of the Fermi level the density of states, per eV and atom and averaged over about 0.1 eV, is highest (0.53) at −0.50 eV. Within 1.5 eV of the Fermi level it is lowest (0.29) at +0.25 eV.", "The rest of the states lies in shells that aren't named, such as most elements' outer s, or in no orbital, as between the atoms. At the Fermi level it is so large that the named shells are a poor description. Most metals' empty p shells aren't projected on, so their neighbours' counts and shares take in part of that weight."]}, "run_times": {"this_property": ["Our DFT code, r²SCAN single point with density of states, 2 runs (9 atoms, 256 k-points, 1,575-point k-mesh for the density of states): 12 to 13 s each on 16 vCPUs (AMD EPYC).", "Of these, the runs added for the analysis of the shells (methods run: r²SCAN) used 3.2 vCPU-minutes.", "Of these, the runs added for the analysis of the Fermi level (methods run: r²SCAN) used 3.5 vCPU-minutes.", "A calculation may also rest on runs that weren't added for it."]}}